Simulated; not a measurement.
{"formula": "Cs2Pb2TeS2", "space_group": "C2/m", "property": "Bader charges", "method": {"name": "r²SCAN+rVV10, with Bader's analysis of the density", "program": "our DFT code", "known_error": "In our tests on over 100 crystals, our DFT code's and VASP's mean charges of an element differed by 0.01 e in the median, and by about 0.3 e at most, in perchlorates, where our DFT code's match a calculation with all the electrons."}, "notes": ["A Bader charge is not an oxidation state: in a salt it's usually smaller, and in an alloy it also counts how the atoms share the space.", "Our own script averages the atoms' charges, and gives any maximum of the density on a bond between two like atoms of a non-metal or metalloid to those atoms.", "The values leave out spin–orbit coupling.", "The remaining notes are on the crystal's structure and ground state.", "Without spin–orbit coupling, the gap in r²SCAN+rVV10 of a compound of Pb, Bi or Po can be far wider than the real one, as it is in PbTe and Bi₂Te₃.", "With spin–orbit coupling a gap in r²SCAN+rVV10 is usually too narrow, so it needn't be nearer the real one than the gap without."], "values": {"mean_charges_e": {"Cs": 0.78, "Pb": 0.84, "Te": -1.07, "S": -1.09}, "mean_basin_volumes_Å3": {"Cs": 39.2, "Pb": 32.4, "Te": 55.4, "S": 35.1}}, "structure": {"cell": {"a": 15.12, "b": 4.694, "c": 9.334, "beta": 119.41}, "sites": [["Cs", "4i", 0.4545, 0, 0.2667], ["Pb", "4i", 0.2149, 0, 0.3114], ["Te", "2a", 0, 0, 0], ["S", "4i", 0.1529, 0, 0.5312]], "relaxed_in": "r²SCAN+rVV10", "starting_structure": "a calculated one from the Alexandria database"}, "ground_state": {"method": "r²SCAN+rVV10", "program": "our DFT code", "energy_above_hull_meV_per_atom": 96, "magnetic_order": "none"}, "notes_on_the_results": {"notes": ["The basins leave out 7% of the cell, where the density is under 0.001 electrons per bohr³."]}, "run_times": {"this_property": ["Our DFT code, r²SCAN+rVV10 single point with Bader charges (7 atoms, 144 k-points): 20 s on 4 vCPUs (AMD EPYC)."]}}